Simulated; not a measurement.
{"formula": "Na3Tl3GeI8", "space_group": "R-3m", "property": "phonon spectrum", "method": {"name": "harmonic phonons by finite displacements in r²SCAN+rVV10", "program": "The DFT code for the forces and phonopy 4.13 for the interpolation, with our own scripts for the force constants and sums", "known_error": "In our tests of r²SCAN on insulators without moments, the highest optical frequency at Γ, without any longitudinal shift, was typically 1.3% from the measured one (91 crystals) and the entropy at 298 K 1.2% (62), with nine in ten within about 6 and 4%, but one soft polar mode was 30% too low."}, "notes": ["The force constants are from frozen waves at 4 distinct wavevectors, on a superlattice that is at least 18 Å across.", "The LO–TO splitting is from Born charges and ε∞ found by perturbation theory with r²SCAN.", "The optical frequencies at Γ are without the shift of the longitudinal modes.", "The sums over the modes are given whether or not the crystal survives to each temperature, and leave out anharmonicity and thermal expansion.", "An instability between the calculated wavevectors could be missed, as could a weak one to a uniform strain.", "The Debye temperature is that of a Debye spectrum with the same mean frequency, and can lie far from the usual one, which rests on the sound waves.", "The dispersion's lines are in the reciprocal axes of the conventional cell, and run from Γ up to the wave that doubles the primitive cell. A point with * is interpolated, which is least sure for the lowest branches, and can make a real mode imaginary. At ζ = 0 the longitudinal modes have their shift for that direction.", "Wavevectors q are in the reciprocal axes of the conventional cell.", "The vibrations are calculated without spin–orbit coupling, which can shift them with such heavy atoms.", "The remaining notes are on the crystal's structure and ground state.", "Without spin–orbit coupling, the gap in r²SCAN+rVV10 of a halide of Tl or Pb is typically about 10% too narrow.", "With spin–orbit coupling a gap in r²SCAN+rVV10 is usually too narrow, so it needn't be nearer the real one than the gap without."], "structure": {"cell": {"a": 9.133, "c": 24.122}, "sites": [["Na", "9d", 0.5, 0, 0.5], ["Tl", "9e", 0.5, 0, 0], ["Ge", "3b", 0, 0, 0.5], ["I", "6c", 0, 0, 0.2406], ["I", "18h", 0.1598, 0.8402, 0.5708]], "relaxed_in": "r²SCAN+rVV10", "starting_structure": "a calculated one from the Alexandria database"}, "values": {"has_imaginary_modes": false, "highest_frequency_cm-1": 170, "optical_frequencies_at_gamma_cm-1": [23, 24, 24, 24, 29, 29, 36, 36, 36, 45, 45, 54, 54, 58, 59, 59, 61, 63, 64, 64, 65, 65, 68, 72, 72, 76, 83, 83, 84, 86, 94, 100, 100, 127, 127, 132, 132, 136, 147, 150, 151, 151], "highest_longitudinal_frequency_at_gamma_cm-1": 170, "frequencies_at_zone_boundary_cm-1": {"q = (0, 1/2, 1)": [12, 16, 20, 20, 25, 28, 28, 33, 34, 34, 37, 38, 49, 51, 56, 56, 59, 61, 64, 65, 67, 68, 68, 69, 70, 72, 72, 74, 74, 75, 79, 83, 87, 99, 105, 112, 125, 132, 132, 136, 140, 142, 144, 145, 149], "q = (1/2, 0, 1/2)": [24, 25, 28, 28, 30, 30, 32, 34, 34, 34, 39, 40, 48, 53, 55, 56, 57, 59, 61, 61, 62, 62, 65, 66, 68, 69, 70, 71, 72, 72, 74, 82, 86, 94, 100, 112, 126, 132, 133, 136, 142, 146, 147, 151, 161], "q = (0, 0, 3/2)": [26, 27, 27, 28, 28, 31, 31, 32, 36, 37, 37, 46, 49, 49, 56, 56, 58, 60, 60, 61, 61, 62, 62, 63, 63, 68, 71, 71, 71, 79, 79, 85, 93, 94, 94, 98, 128, 128, 133, 133, 137, 153, 154, 154, 170]}, "dispersion_cm-1": {"(ζ, 0, 0)": {"ζ = 0": [0, 0, 0, 23, 24, 24, 24, 29, 30, 36, 36, 40, 45, 47, 54, 58, 59, 59, 61, 62, 63, 64, 64, 65, 65, 68, 72, 72, 76, 83, 83, 84, 86, 94, 100, 108, 127, 129, 132, 136, 146, 147, 150, 151, 162], "ζ = 3/4*": [17, 23, 26, 27, 27, 30, 32, 32, 35, 36, 37, 40, 49, 52, 55, 58, 58, 59, 60, 60, 62, 63, 66, 67, 68, 68, 71, 71, 72, 78, 79, 83, 88, 95, 98, 106, 127, 130, 132, 136, 138, 149, 150, 153, 160], "ζ = 3/2": [12, 16, 20, 20, 25, 28, 28, 33, 34, 34, 37, 38, 49, 51, 56, 56, 59, 61, 64, 65, 67, 68, 68, 69, 70, 72, 72, 74, 74, 75, 79, 83, 87, 99, 105, 112, 125, 132, 132, 136, 140, 142, 144, 145, 149]}, "(ζ, ζ, 0)": {"ζ = 0": [0, 0, 0, 23, 24, 24, 24, 29, 30, 36, 36, 40, 45, 47, 54, 58, 59, 59, 61, 62, 63, 64, 64, 65, 65, 68, 72, 72, 76, 83, 83, 84, 86, 94, 100, 108, 127, 129, 132, 136, 146, 147, 150, 151, 162], "ζ = 1/3*": [19, 20, 23, 27, 29, 29, 31, 32, 34, 35, 37, 38, 50, 52, 55, 56, 60, 60, 62, 63, 64, 64, 67, 67, 69, 69, 71, 73, 73, 76, 77, 79, 86, 98, 105, 109, 129, 132, 133, 134, 142, 142, 145, 146, 154], "ζ = 1/2": [12, 16, 20, 20, 25, 28, 28, 33, 34, 34, 37, 38, 49, 51, 56, 56, 59, 61, 64, 65, 67, 68, 68, 69, 70, 72, 72, 74, 74, 75, 79, 83, 87, 99, 105, 112, 125, 132, 132, 136, 140, 142, 144, 145, 149]}, "(0, 0, ζ)": {"ζ = 0": [0, 0, 0, 23, 24, 24, 25, 29, 29, 36, 36, 44, 45, 45, 54, 54, 58, 59, 59, 63, 64, 64, 65, 65, 68, 72, 72, 74, 83, 83, 84, 86, 87, 94, 100, 100, 127, 127, 132, 132, 136, 150, 151, 151, 170], "ζ = 3/4*": [16, 16, 23, 24, 28, 28, 29, 32, 32, 35, 35, 44, 48, 48, 54, 54, 58, 59, 59, 62, 62, 62, 65, 65, 66, 71, 71, 72, 73, 81, 81, 84, 94, 95, 97, 97, 128, 128, 132, 132, 137, 152, 152, 152, 170], "ζ = 3/2": [26, 27, 27, 28, 28, 31, 31, 32, 36, 37, 37, 46, 49, 49, 56, 56, 58, 60, 60, 61, 61, 62, 62, 63, 63, 68, 71, 71, 71, 79, 79, 85, 93, 94, 94, 98, 128, 128, 133, 133, 137, 153, 154, 154, 170]}}, "density_of_states": {"bin_width_cm-1": 10, "percent_of_modes": [0, 3, 11, 12, 3, 11, 17, 11, 5, 3, 3, 1, 3, 7, 6, 3, 1]}, "mean_frequency_cm-1": 74, "mean_frequency_by_element_cm-1": {"Na": 131, "Tl": 41, "Ge": 93, "I": 62}, "debye_temperature_of_the_mean_frequency_K": 141, "widest_gap_cm-1": 13, "branch_groups": [{"branches": 36, "range_cm-1": [0, 112], "kinetic_energy_percent": {"I": 65, "Tl": 25}}, {"branches": 9, "range_cm-1": [125, 170], "kinetic_energy_percent": {"Na": 86}}], "zero_point_energy_meV_per_atom": 13.7, "vibrational_free_energy_meV_per_atom": {"50 K": 11, "100 K": -1, "200 K": -40, "298 K": -92, "600 K": -294, "1000 K": -622}, "vibrational_entropy_J_per_K_mol_atoms": {"50 K": 15.0, "100 K": 28.9, "200 K": 45.2, "298 K": 54.9, "600 K": 72.2, "1000 K": 84.9}, "isochoric_heat_capacity_J_per_K_mol_atoms": {"50 K": 17.3, "100 K": 22.3, "200 K": 24.2, "298 K": 24.6, "600 K": 24.9, "1000 K": 24.9}, "isochoric_specific_heat_at_298_K_J_per_g_K": 0.209, "mean_on_site_force_constant_N_per_m": {"Na": 24, "Tl": 25, "Ge": 42, "I": 33}, "rms_displacement_along_one_axis_at_298_K_Å": {"Na": 0.189, "Tl": 0.194, "Ge": 0.164, "I": 0.172}, "rms_displacement_along_one_axis_at_0_K_Å": {"Na": 0.08, "Tl": 0.05, "Ge": 0.056, "I": 0.051}, "rms_displacement_by_axis_at_298_K_Å": {"Na": {"c": 0.204, "perpendicular to c": 0.182}, "Tl": {"c": 0.173, "perpendicular to c": 0.204}, "Ge": {"c": 0.162, "perpendicular to c": 0.165}, "I": {"c": 0.174, "perpendicular to c": 0.171}}}, "ground_state": {"method": "r²SCAN+rVV10", "program": "dft", "energy_above_hull_meV_per_atom": 37, "magnetic_order": "none"}, "notes_on_the_results": {"notes": ["The zone's boundary is listed only where a wave doubles the cell. The softest mode there has 49% of its kinetic energy on Tl and 47% on I. Tl moves furthest."]}, "run_times": {"this_property": ["r²SCAN+rVV10 single point (15 atoms, 32 k-points): 29 s on 4 vCPUs (Intel Xeon).", "r²SCAN+rVV10 single point, 49 runs: from 14 s (15 atoms, 32 k-points) to 57 s (30 atoms, 16 k-points) on 16 vCPUs (Intel Xeon), summing to 25 min.", "r²SCAN DFPT permittivity and Born charges with their ground state (15 atoms, 3×3×3 k-mesh, further k-points of its own for the field's response): 48 s on 16 vCPUs (Intel Xeon).", "phonopy, phonon spectrum and thermal properties from given force constants (15 atoms): 5 s on 4 vCPUs (Intel Xeon).", "phonopy, phonon density of states from given force constants (15 atoms): 2 s on 4 vCPUs (Intel Xeon).", "phonopy, phonon dispersion from given force constants (15 atoms): 2 s on 4 vCPUs (Intel Xeon).", "Together these used 7.0 vCPU-hours."]}}